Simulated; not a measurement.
{"formula": "HgC4N3H5Cl2", "space_group": "P2_1/m", "property": "band gap", "method": {"name": "HSE06, without phonons or spin–orbit coupling, but for the values that name the coupling", "program": "dft", "known_error": "In our tests on 150 semiconductors to which it gave 1 to 4 eV, HSE06 missed the measured gap by 0.3 eV on average, and was up to about 1 eV too narrow in ionic ones."}, "notes": ["The change that spin–orbit coupling makes to the gap is from HSE06 made self-consistent with it.", "Coordinates of k are in the reciprocal axes of the conventional cell."], "structure": {"cell": {"a": 3.756, "b": 13.801, "c": 7.025, "beta": 96.64}, "sites": [["Hg", "2a", 0, 0, 0], ["C", "2e", 0.0674, 0.25, 0.083], ["C", "2e", 0.8635, 0.25, 0.4391], ["C", "4f", 0.0861, 0.6646, 0.6581], ["N", "2e", 0.1791, 0.25, 0.9094], ["N", "4f", 0.012, 0.1636, 0.1656], ["H", "2e", 0.7842, 0.25, 0.582], ["H", "4f", 0.128, 0.5946, 0.5943], ["H", "4f", 0.2663, 0.1872, 0.8559], ["Cl", "4f", 0.4781, 0.555, 0.2532]], "relaxed_in": "r²SCAN+rVV10", "starting_structure": "a measured one from the Crystallography Open Database"}, "values": {"band_gap_eV": 3.74, "gap_type": "indirect", "valence_top_at": "zone-boundary point k = (0.5, 0.5, 0)", "conduction_bottom_at": "Γ", "least_direct_gap_eV": 3.81, "least_direct_gap_at": "Γ", "band_gap_with_spin_orbit_eV": 3.74, "least_direct_gap_with_spin_orbit_eV": 3.8}, "ground_state": {"method": "r²SCAN+rVV10", "program": "dft", "energy_above_hull_meV_per_atom": 184, "band_gap_eV": 2.86, "band_gap_with_spin_orbit_eV": 2.83, "magnetic_order": "none"}, "run_times": {"this_property": ["HSE06 single point with band energies, 2 runs (30 atoms): 17 s (10 k-points, bands at 1 k-point) and 69 s (30 k-points, bands at 6 k-points) on 16 vCPUs (AMD EPYC).", "HSE06+SOC single point with band energies (30 atoms, 10 k-points, bands at 1 k-point): 1.9 min on 16 vCPUs (AMD EPYC).", "Together these used 53 vCPU-minutes."]}}